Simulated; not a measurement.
{"material": "TiB2", "space_group": "P6/mmm (191)", "method": "Plane-wave PAW DFT in our DFT code, on a perfect, fully ordered crystal, which may really be disordered, or stable only at another pressure or temperature. The main method, r²SCAN, relaxed it at 0 K within its space group, and searched its primitive cell for a lower electronic or magnetic state. Its Fermi surface is in r²SCAN, PBEsol, LAK (the meta-GGA of Lebeda, Aschebrock and Kümmel) and HSE06, all from that structure and any moments, with no further search. Spin–orbit coupling is left out unless it's named. The interpolated bands were cut into sheets at a row of energies, for a thermal mean at 295 K, and Chambers's formula was summed over the electrons' semiclassical orbits on them, without magnetic breakdown. Except in any section on phonons, the scattering isn't calculated. Every state is assumed to have either the same mean free path λ or the same relaxation time, whose size then cancels from the weak-field Hall coefficient.", "definitions": "The Hall tensor R is that of E = (R B) × J, and is negative for electrons. Its mean is a third of its trace. The Hall density is 1/|eR|, from that mean, and counts the carriers only for a single round pocket. ρλ is the resistivity times an equal path, and its mean is that of the mean conductivity. The Hall mobility is the size of the mean R over the mean resistivity, so in an anisotropic metal it mixes directions. It's left out where the anisotropy is extreme, or puts it above the mobility for every choice of axes. The ballistic conductance is per area of the named plane. x lies along a, y in the plane of a and b, and z at right angles to both.", "tests": "Our tests, as shares of a Hall tensor's largest component (or of 0.5e-10 m³/C, if that is more), for assumed scattering: in the main method, finer meshes and sheets moved about 4,000 metals' tensors at 0 K by a median 0.3%, about one in 100 by over 10%, and the worst by 56%. Our own sum over the triangles stands in for the orbits where the usual sheets failed, where ρλ differs over tenfold between directions, or where the tensors at 0 and 295 K lie very far apart. In PBEsol, VASP with BoltzTraP2 repeated 131 cells of up to 8 atoms within a median 2.5% for equal paths and 5% for equal times, though a tenth were over about 20% off, and the worst 73%. The finer settings moved the mean transverse magnetoresistance at 100 T nm by a median 0.3% of itself and up to 20%, where it's over 0.001%. HSE06's k-mesh is twice as coarse as the others', and neither it nor the phonons' meshes were tested.", "lab_check": "Our Hall coefficients missed their lab check, which was fixed beforehand for equal paths. In 15 nonmagnetic compounds at room temperature, two of them silicides and none an aluminide, the main method's differed from the measured ones by a median 59%, with one sign wrong, and 5 of 14 elements' signs were wrong too. For equal times the compounds' differed by 57%, with no sign wrong. With the phonons' own scattering they differed by 39%, with no sign wrong, in the 14 that gave a value. Most of the measurements are of films or were read off figures, and three doubtful ones were left out. Other studies of three of our worst misses, which we looked for only afterwards, differ from those used by up to tenfold and lie nearer to ours, so these figures may overstate our errors up to twofold.", "series": ["The B–Ti system: Hall coefficients", "Crystals in P6/mmm with 2 B and 1 X in the primitive cell: Hall coefficients"], "with_the_phonons'_scattering": {"method": "The linearised Boltzmann equation was solved at 295 K, at each functional's own 0 K lattice and without spin–orbit coupling, with harmonic phonons and their couplings from density-functional perturbation theory. It leaves out thermal expansion, anharmonicity, defects and all other scattering. The mean free path is ρλ over the resistivity, averaged over three axes.", "by_method": {"r²SCAN": {"Hall_coefficient_1e-10_m3_C": {"field along a": -30.6, "field along c": -20.0, "mean": -27.0}, "resistivity_uohm_cm": {"along a": 6.08, "along c": 7.73, "mean": 6.54}, "mean_free_path_nm": 34.4, "Hall_mobility_cm2_V_s": 410.0, "cell_lengths_A": [3.025, 3.025, 3.222]}, "PBEsol": {"Hall_coefficient_1e-10_m3_C": {"field along a": -33.7, "field along c": -22.5, "mean": -29.9}, "resistivity_uohm_cm": {"along a": 5.76, "along c": 7.31, "mean": 6.2}, "mean_free_path_nm": 37.2, "Hall_mobility_cm2_V_s": 480.0, "cell_lengths_A": [3.017, 3.017, 3.185]}, "RPBE": {"Hall_coefficient_1e-10_m3_C": {"field along a": -31.8, "field along c": -20.9, "mean": -28.2}, "resistivity_uohm_cm": {"along a": 6.39, "along c": 8.23, "mean": 6.91}, "mean_free_path_nm": 33.4, "Hall_mobility_cm2_V_s": 410.0, "cell_lengths_A": [3.049, 3.049, 3.248]}}, "the_resistivity's_lab_check": "This method missed its lab check. At room temperature the main method differed from the measured phonon-limited resistivities of 10 compounds by a factor of 1.6 on average (7 too low). Studies of one compound can differ by 70%. It differed from 16 less certain values, most of which include defects' resistance, by a factor of 1.9 on average (15 too low)."}, "Hall_coefficient_at_295_K_for_assumed_scattering_1e-10_m3_C": {"r²SCAN": {"equal_mean_free_paths": {"field along a": -22.3, "field along c": -14.6, "mean": -19.7}, "equal_relaxation_times": {"field along a": -30.9, "field along c": -21.0, "mean": -27.6}}, "PBEsol": {"equal_mean_free_paths": {"field along a": -23.2, "field along c": -15.2, "mean": -20.5}, "equal_relaxation_times": {"field along a": -32.0, "field along c": -21.9, "mean": -28.6}}, "LAK": {"equal_mean_free_paths": {"field along a": -20.8, "field along c": -13.6, "mean": -18.4}, "equal_relaxation_times": {"field along a": -28.0, "field along c": -18.5, "mean": -24.8}}, "HSE06": {"equal_mean_free_paths": {"field along a": -20.6, "field along c": -13.8, "mean": -18.3}, "equal_relaxation_times": {"field along a": -27.0, "field along c": -17.8, "mean": -23.9}}}, "its_mean_for_equal_paths": {"sign": "All 4 methods with a value have it negative, though they share that assumption.", "range_across_methods_1e-10_m3_C": 2.2, "as_percent_of_their_mean_size": 11.0}, "from_that_mean": {"r²SCAN": {"sign": "as of electrons", "Hall_density_1e22_per_cm3": 0.316, "Hall_density_per_atom": 0.0269, "Hall_mobility_for_each_nm_of_path_cm2_V_s": 8.76}, "PBEsol": {"sign": "as of electrons", "Hall_density_1e22_per_cm3": 0.304, "Hall_density_per_atom": 0.0259, "Hall_mobility_for_each_nm_of_path_cm2_V_s": 8.97}, "LAK": {"sign": "as of electrons", "Hall_density_1e22_per_cm3": 0.339, "Hall_density_per_atom": 0.0289, "Hall_mobility_for_each_nm_of_path_cm2_V_s": 8.43}, "HSE06": {"sign": "as of electrons", "Hall_density_1e22_per_cm3": 0.341, "Hall_density_per_atom": 0.029, "Hall_mobility_for_each_nm_of_path_cm2_V_s": 8.37}}, "by_band_in_r²SCAN_for_equal_paths": {"about": "The bands near the Fermi level, upwards in energy, but for those with next to no part. Two that a screw axis sticks together on a face of the zone count as one.", "bands": [{"percent_of_the_conductivity": 30.4, "part_of_the_mean_Hall_coefficient_1e-10_m3_C": 3.63}, {"percent_of_the_conductivity": 69.6, "part_of_the_mean_Hall_coefficient_1e-10_m3_C": -23.4}]}, "magnetoresistance": {"about": "The rise of the resistivity in a field, in % and to no finer than 0.001, for equal paths. It depends only on the field times the path. A mean is over fields and currents along x, y and z. These values have no lab check.", "transverse_mean": {"r²SCAN": {"100 T nm": 2.8, "1000 T nm": 100.0}, "PBEsol": {"100 T nm": 2.8, "1000 T nm": 100.0}, "LAK": {"100 T nm": 2.5, "1000 T nm": 92.0}, "HSE06": {"100 T nm": 2.3, "1000 T nm": 90.0}}, "longitudinal_mean": {"r²SCAN": {"100 T nm": 2.1, "1000 T nm": 50.0}, "PBEsol": {"100 T nm": 2.2, "1000 T nm": 52.0}, "LAK": {"100 T nm": 1.9, "1000 T nm": 49.0}, "HSE06": {"100 T nm": 1.8, "1000 T nm": 48.0}}, "in_r²SCAN_at_100_T_nm": {"field along x": {"current along x": 2.0, "current along y": 2.7, "current along z": 2.7}, "field along y": {"current along x": 2.8, "current along y": 1.9, "current along z": 2.7}, "field along z": {"current along x": 2.9, "current along y": 2.9, "current along z": 2.4}}}, "Fermi_surface": {"r²SCAN": {"rho_lambda_1e-16_ohm_m2": {"along a": 20.8, "along c": 26.9, "mean": 22.5}, "mean_speed_1e5_m_s": 6.47, "ballistic_conductance_1e15_S_m2": {"(0001)": 0.294, "(10-10)": 0.347, "(11-20)": 0.349, "(10-11)": 0.331}}, "PBEsol": {"rho_lambda_1e-16_ohm_m2": {"along a": 21.1, "along c": 27.4, "mean": 22.8}, "mean_speed_1e5_m_s": 6.2, "ballistic_conductance_1e15_S_m2": {"(0001)": 0.289, "(10-10)": 0.343, "(11-20)": 0.345, "(10-11)": 0.326}}, "LAK": {"rho_lambda_1e-16_ohm_m2": {"along a": 20.2, "along c": 26.2, "mean": 21.8}, "mean_speed_1e5_m_s": 6.71, "ballistic_conductance_1e15_S_m2": {"(0001)": 0.301, "(10-10)": 0.359, "(11-20)": 0.361, "(10-11)": 0.341}}, "HSE06": {"rho_lambda_1e-16_ohm_m2": {"along a": 20.3, "along c": 25.8, "mean": 21.9}, "mean_speed_1e5_m_s": 7.77, "ballistic_conductance_1e15_S_m2": {"(0001)": 0.303, "(10-10)": 0.357, "(11-20)": 0.358, "(10-11)": 0.341}}}, "at_0_K": {"Hall_coefficient_1e-10_m3_C": {"r²SCAN": {"equal_mean_free_paths": {"field along a": -22.6, "field along c": -14.9, "mean": -20.0}, "equal_relaxation_times": {"field along a": -30.6, "field along c": -20.7, "mean": -27.3}}}, "largest_change_of_a_component_with_finer_meshes_and_sheets_in_r²SCAN": {"equal_mean_free_paths": {"1e-10_m3_C": 0.027, "percent_of_the_largest_component": 0.1}, "equal_relaxation_times": {"1e-10_m3_C": 0.034, "percent_of_the_largest_component": 0.1}}}, "copper_calculated_likewise": {"Hall_coefficient_at_295_K_1e-10_m3_C": {"with_the_phonons'_scattering": {"r²SCAN": -0.399, "PBEsol": -0.389, "RPBE": -0.477}, "equal_mean_free_paths": {"r²SCAN": -0.357, "PBEsol": -0.358, "LAK": -0.35, "HSE06": -0.375}, "equal_relaxation_times": {"r²SCAN": -0.452, "PBEsol": -0.453, "LAK": -0.444, "HSE06": -0.472}}, "transverse_magnetoresistance_at_100_T_nm_percent": {"r²SCAN": 0.027, "PBEsol": 0.027, "LAK": 0.027, "HSE06": 0.028}}, "structure_in_r²SCAN": {"conventional_cell": {"lengths_A": [3.0248, 3.0248, 3.2222], "angles_deg": [90.0, 90.0, 120.0]}, "primitive_vectors_A": [[3.0248, 0.0, 0.0], [-1.5124, 2.6195, 0.0], [0.0, 0.0, 3.2222]], "fractional_sites": [["Ti", 0.0, 0.0, 0.0], ["B", 0.3333, 0.6667, 0.5], ["B", 0.6667, 0.3333, 0.5]]}, "run_times": ["r²SCAN relaxation of the crystal, with a search for lower electronic states, in our DFT code (3 atoms): 32 s on 32 vCPUs (Intel Xeon).", "r²SCAN Fermi sheets at 295 K, with their orbits in a magnetic field, in our DFT code (3 atoms): 132 s on 16 vCPUs (AMD EPYC).", "r²SCAN Fermi sheets at 0 K, with their orbits in a magnetic field, in our DFT code, 2 runs (3 atoms): 8 to 33 s each on 16 vCPUs (AMD EPYC, AMD EPYC 9R45).", "PBEsol Fermi sheets at 295 K, with their orbits in a magnetic field, in our DFT code (3 atoms): 93 s on 16 vCPUs (Intel Xeon).", "LAK Fermi sheets at 295 K, with their orbits in a magnetic field, in our DFT code (3 atoms): 133 s on 16 vCPUs (Intel Xeon).", "HSE06 Fermi sheets at 295 K, with their orbits in a magnetic field, in our DFT code (3 atoms): 71 s on 16 vCPUs (AMD EPYC).", "r²SCAN phonons and their Hall coefficient, in our DFT code (3 atoms): 496 s on 32 vCPUs (Intel Xeon).", "PBEsol relaxation of the crystal, with a search for lower electronic states, in our DFT code (3 atoms): 23 s on 32 vCPUs (Intel Xeon).", "PBEsol phonons and their Hall coefficient, in our DFT code (3 atoms): 578 s on 32 vCPUs (Intel Xeon).", "RPBE relaxation of the crystal, with a search for lower electronic states, in our DFT code (3 atoms): 14 s on 32 vCPUs (AMD EPYC).", "RPBE phonons and their Hall coefficient, in our DFT code (3 atoms): 213 s on 32 vCPUs (Intel Xeon)."]}